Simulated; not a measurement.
{"formula": "CoAs3", "space_group": "Im-3", "property": "the optical frequencies, with the atoms that move in each", "method": {"name": "lattice dynamics at Γ, starting from the crystal as relaxed in vdW-DF3-opt2", "program": "VASP 6.6.1", "run_in": "vdW-DF3-opt2", "as_run": ["VASP calculated the vibrations at Γ from displacements in vdW-DF3-opt2, for the relaxed crystal."], "in_general": "The harmonic frequencies at the zone centre of the primitive cell are calculated in the ground state's own method and magnetic order, for a metal or an insulator. They leave out the longitudinal shift, anharmonicity and the rest of the zone, so they can't show that a crystal is stable. Against 15 or more crystals' measurements, r²SCAN's and HSE06's highest frequency was typically 2 or 3% off, more if soft. Our DFT code gives the force constants, or VASP the forces on displaced atoms, from which our own scripts take them. The scripts impose the crystal's symmetry and the acoustic sum rule, and find the modes."}, "notes": ["VASP calculated the vibrations at Γ from displacements in vdW-DF3-opt2, for the relaxed crystal."], "values": {"lowest_optical_vibration_at_Γ_in_cm⁻¹": 116, "highest_vibration_at_Γ_without_the_longitudinal_shift_in_cm⁻¹": 312}, "structure": {"cell": {"a": 8.224}, "sites": [["Co", "8c", 0.25, 0.25, 0.25], ["As", "24g", 0, 0.1517, 0.3408]], "relaxed_in": "vdW-DF3-opt2", "starting_structure": "a measured one from the Crystallography Open Database"}, "notes_on_the_results": {"notes": ["Optical vibrations at Γ in cm⁻¹, each with the element that has the largest share of its kinetic energy: 116 (×3, 97% As), 121 (×3, 100% As), 156 (64% As), 160 (×3, 85% As), 164 (×3, 100% As), 179 (×2, 62% As), 187 (×2, 100% As), 199 (×3, 91% As), 207 (100% As), 212 (×3, 100% As), 234 (×3, 65% As), 249 (100% As), 249 (×3, 100% As), 258 (×2, 100% As), 282 (×3, 78% Co), 291 (64% Co), 296 (×3, 64% Co), 305 (×2, 62% Co), 312 (×3, 75% Co).", "Each element's frequency in cm⁻¹, if one of its atoms moved in every primitive cell, all in step, with the other atoms held, as a root mean square over sites and directions: Co 267 and As 201. The root mean square of all the frequencies at Γ, with the three acoustic ones as zero, is 219 cm⁻¹."]}, "run_times": {"this_calculation": ["VASP, vdW-DF3-opt2 forces in one displaced cell for Γ phonons, 5 runs (16 atoms, 7×7×7 k-mesh): 15 to 37 min each on 16 vCPUs, summing to 2.2 h."]}}